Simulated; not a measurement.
{"formula": "Fe2CrI8", "space_group": "Cm", "property": "electric field gradients and quadrupole couplings", "method": {"name": "r²SCAN+U+rVV10 (U = 2.5 eV on Fe and 1 eV on Cr)", "program": "dft", "known_error": "In our tests on 74 crystals, none a known magnet or with a U, 83 quadrupole couplings lay typically 10% from the measured ones, but small ones can be far off, and in four salts with nearly degenerate d orbitals Fe's Mössbauer splittings were mostly 1.6 to 3 times too large."}, "notes": ["The gradients are for atoms at rest. Vzz is the tensor's principal value of largest size. A coupling is the size of eQVzz/h, for the isotope's tabulated quadrupole moment Q (Stone, IAEA, INDC(NDS)-0833, 2021). A site's number counts its element's sites in the structure's order.", "Spin–orbit coupling is left out, which can move the gradients at and beside I. In our tests it moved some heavy elements' by next to nothing, and Bi's in Bi₂Se₃ by over half.", "The gradients are those of the magnetic state, whose order, uneven filling of the orbitals or slight distortion can give a site a gradient or an asymmetry that the structure's symmetry forbids. Where it makes a site's atoms differ, the largest is given. An NQR line leaves out the hyperfine field of that order, which would split it.", "The remaining notes are on the crystal's structure and ground state.", "In our tests on five chlorides and bromides, the gap in r²SCAN with a U was up to 1.5 eV too narrow.", "With spin–orbit coupling a gap in r²SCAN+U+rVV10 is usually too narrow, so it needn't be nearer the real one than the gap without.", "r²SCAN+U+rVV10 can choose the wrong magnetic order, or give one to a crystal that really has none.", "With a U, an order of the d orbitals can distort a crystal far more than it really does."], "caution": "Some of these results are doubtful; see the notes after them.", "values": {"sites": {"Fe1": {"Vzz_1e21_V_per_m2": -3.35, "asymmetry": 0.75}, "Fe2": {"Vzz_1e21_V_per_m2": 15.3, "asymmetry": 0.79}, "Cr": {"Vzz_1e21_V_per_m2": 0.42, "asymmetry": 0.17, "isotope": "53Cr", "quadrupole_coupling_size_MHz": 1.54, "highest_NQR_line_MHz": 0.772}, "I1": {"Vzz_1e21_V_per_m2": 42.0, "asymmetry": 0.78, "Vzz_axis": "at 45° to its shortest bond (to Fe)", "isotope": "127I", "quadrupole_coupling_size_MHz": 698, "highest_NQR_line_MHz": 191}, "I2": {"Vzz_1e21_V_per_m2": 26.1, "asymmetry": 0.3, "Vzz_axis": "towards a neighbouring Fe", "isotope": "127I", "quadrupole_coupling_size_MHz": 434, "highest_NQR_line_MHz": 128}, "I3": {"Vzz_1e21_V_per_m2": 27.1, "asymmetry": 0.07, "Vzz_axis": "towards a neighbouring Fe", "isotope": "127I", "quadrupole_coupling_size_MHz": 452, "highest_NQR_line_MHz": 135}, "I4": {"Vzz_1e21_V_per_m2": 35.9, "asymmetry": 0.94, "Vzz_axis": "at 25° to its shortest bond (to Fe)", "isotope": "127I", "quadrupole_coupling_size_MHz": 597, "highest_NQR_line_MHz": 160}, "I5": {"Vzz_1e21_V_per_m2": -36.2, "asymmetry": 0.11, "Vzz_axis": "at 90° to its shortest bond (to Fe)", "isotope": "127I", "quadrupole_coupling_size_MHz": 602, "highest_NQR_line_MHz": 180}, "I6": {"Vzz_1e21_V_per_m2": -37.3, "asymmetry": 0.89, "Vzz_axis": "at 88° to its shortest bond (to Fe)", "isotope": "127I", "quadrupole_coupling_size_MHz": 621, "highest_NQR_line_MHz": 167}}}, "structure": {"cell": {"a": 14.458, "b": 8.354, "c": 6.758, "beta": 90.71}, "sites": [["Fe", "2a", 0, 0, 0], ["Fe", "2a", 0.3363, 0, 0.2017], ["Cr", "2a", 0.166, 0, 0.5992], ["I", "2a", 0.33, 0, 0.8107], ["I", "2a", 0.5063, 0, 0.3078], ["I", "2a", 0.8328, 0, 0.9024], ["I", "2a", 0.9977, 0, 0.383], ["I", "4b", 0.0891, 0.2358, 0.8403], ["I", "4b", 0.2384, 0.2354, 0.3675]], "relaxed_in": "r²SCAN+U+rVV10 (U = 2.5 eV on Fe and 1 eV on Cr)", "starting_structure": "a calculated one from the Open Quantum Materials Database"}, "ground_state": {"method": "r²SCAN+U+rVV10", "program": "dft", "energy_above_hull_meV_per_atom": 96, "magnetic_order": "antiferromagnetic"}, "notes_on_the_results": {"notes": ["By Löwdin's projections, I1's p orbital along the axis of Vzz holds 1.61 electrons, and the two across it 1.88 each on average; I5's p orbital along the axis of Vzz holds 1.90 electrons, and the two across it 1.68 each on average; I6's p orbital along the axis of Vzz holds 1.93 electrons, and the two across it 1.71 each on average. These counts move charge from anions to cations, so they compare only between sites with like neighbours, and to about 0.03 electron. In our tests such counts followed large changes of a gradient, but not always those of about 10%.", "Where the asymmetry is near 1, Vzz's sign and axis say little.", "The remaining notes are on the crystal's structure and ground state.", "The crystal's relaxation began in space group C2/m with 11 atoms in the primitive cell, and didn't keep that symmetry.", "The electrons with a U may settle in several states, and this is the lowest that a search found in this cell.", "The ground state's band edges weren't searched for again with spin–orbit coupling, so its gap with that may be too wide."]}, "run_times": {"this_property": ["r²SCAN+U+rVV10 single point with electric field gradients (22 atoms, 48 k-points, spin-polarised): 3.2 min on 16 vCPUs (Intel Xeon).", "r²SCAN+U+rVV10 single point (22 atoms, 48 k-points, spin-polarised): 85 s on 16 vCPUs (AMD EPYC).", "Together these used 74 vCPU-minutes."]}}